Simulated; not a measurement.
{"formula": "Ag2Ga2TeSe3", "space_group": "C2", "property": "Seebeck coefficient against doping and temperature", "of": {"carriers": "electrons"}, "method": {"name": "Boltzmann equation at a constant relaxation time, on HSE06's bands with spin–orbit coupling, as our own script fitted them to its levels and r²SCAN's", "program": "The DFT code and BoltzTraP2 26.3.1", "known_error": "In our tests on 16 doped crystals with gaps under 1 eV in r²SCAN, it missed 66 measured coefficients by 20 μV/K in the median, and nine in ten by under 70."}, "notes": ["BoltzTraP2 interpolated the bands from 356 k-points that symmetry leaves distinct, and misses further points near the edges by about 2 meV.", "Each mass is that of one parabolic band with as many electrons and the same conductivity or Seebeck coefficient.", "The values without an axis are for grains of all orientations side by side. In so low a symmetry the axes are the conductivity's principal ones, which are found anew at each doping and temperature.", "While one sign of carrier conducts, the coefficient depends on how the relaxation time changes with energy, and not on its length. The second set of values has scattering in proportion to the density of states, which in doped crystals missed measurements by more, nearly always falling short, and sometimes had the wrong sign.", "The highest power factor is sought among the dopings of 10¹⁷ to 10²¹ per cm³ that give the coefficient the carriers' own sign, and leave the Fermi level within 0.5 eV of the gap.", "Doping only moves the Fermi level in the static crystal's bands, which is crude at 10²¹ per cm³. Phonon drag and polarons are left out, and whether the crystal can be so doped or so heated isn't calculated.", "The remaining notes are on the crystal's structure and ground state.", "r²SCAN+rVV10 puts Cu's and Ag's filled d levels too high, so such a compound's gap is typically 0.6 to 1.1 eV too narrow, and can close."], "caution": "Some of these results are doubtful; see the notes after them.", "values": {"net_doping_per_cm3": [1e+18, 1e+19, 1e+20, 1e+21], "seebeck_coefficient_microvolt_per_K": {"300 K": [-222, -76, -21, null], "600 K": [-312, -138, -43, null], "900 K": [-369, -185, -65, null]}, "seebeck_coefficient_with_scattering_by_density_of_states_microvolt_per_K": {"300 K": [-173, -42, -2, null], "600 K": [-255, -87, -6, null], "900 K": [-306, -125, -12, null]}, "seebeck_coefficient_by_axis_microvolt_per_K": {"best conducting": {"300 K": [-222, -76, -21, null], "600 K": [-312, -138, -43, null], "900 K": [-369, -185, -64, null]}, "second": {"300 K": [-222, -76, -22, null], "600 K": [-312, -138, -43, null], "900 K": [-369, -186, -65, null]}, "third": {"300 K": [-222, -77, -21, null], "600 K": [-313, -138, -43, null], "900 K": [-370, -186, -65, null]}}, "conductivity_over_relaxation_time_1e18_per_ohm_m_s": {"300 K": [0.23, 2.0, 13, null], "600 K": [0.21, 1.9, 13, null], "900 K": [0.19, 1.8, 12, null]}, "conductivity_over_relaxation_time_by_axis_1e18_per_ohm_m_s": {"best conducting": {"300 K": [0.24, 2.1, 14, null], "600 K": [0.22, 2.0, 13, null], "900 K": [0.2, 1.9, 13, null]}, "second": {"300 K": [0.23, 2.0, 13, null], "600 K": [0.21, 1.9, 13, null], "900 K": [0.19, 1.8, 12, null]}, "third": {"300 K": [0.21, 1.9, 12, null], "600 K": [0.2, 1.8, 12, null], "900 K": [0.18, 1.7, 12, null]}}, "undoped_seebeck_coefficient_microvolt_per_K": {"900 K": -527}, "undoped_seebeck_coefficient_with_scattering_by_density_of_states_microvolt_per_K": {"900 K": -727}, "undoped_seebeck_coefficient_by_axis_microvolt_per_K": {"best conducting": {"900 K": -519}, "second": {"900 K": -529}, "third": {"900 K": -534}}, "undoped_conductivity_over_relaxation_time_1e18_per_ohm_m_s": {"900 K": 0.0013}, "undoped_conductivity_over_relaxation_time_by_axis_1e18_per_ohm_m_s": {"best conducting": {"900 K": 0.0014}, "second": {"900 K": 0.0013}, "third": {"900 K": 0.0013}}, "undoped_carriers_of_each_sign_per_cm3": {"900 K": 5900000000000000.0}, "fermi_level_above_the_conduction_band_bottom_eV": {"300 K": [0.01, 0.13, 0.49, null], "600 K": [-0.05, 0.11, 0.48, null], "900 K": [-0.14, 0.07, 0.46, null]}, "conductivity_mass_in_electron_masses": {"300 K": [0.12, 0.14, 0.22, null], "600 K": [0.14, 0.15, 0.22, null], "900 K": [0.15, 0.16, 0.23, null]}, "seebeck_mass_in_electron_masses": {"300 K": [0.12, 0.12, 0.15, null], "600 K": [0.12, 0.13, 0.16, null], "900 K": [0.13, 0.13, 0.16, null]}, "highest_power_factor_over_relaxation_time_1e10_W_per_m_K2_s": {"300 K": 1.3, "600 K": 3.6, "900 K": 6.5}, "doping_at_that_power_factor_per_cm3": {"300 K": 4e+18, "600 K": 1e+19, "900 K": 2e+19}, "seebeck_coefficient_at_that_power_factor_microvolt_per_K": {"300 K": -131, "600 K": -136, "900 K": -137}, "gap_of_these_bands_eV": 1.29}, "structure": {"cell": {"a": 12.629, "b": 6.01, "c": 6.144, "beta": 117.71}, "sites": [["Ag", "4c", 0.1343, 0, 0.8754], ["Ga", "4c", 0.1276, 0.4748, 0.3867], ["Te", "2a", 0, 0.7146, 0], ["Se", "2b", 0, 0.2561, 0.5], ["Se", "4c", 0.251, 0.2306, 0.286]], "relaxed_in": "r²SCAN+rVV10", "starting_structure": "a calculated one from the Materials Project"}, "ground_state": {"method": "r²SCAN+rVV10", "program": "dft", "energy_above_hull_meV_per_atom": 12, "magnetic_order": "none"}, "notes_on_the_results": {"notes": ["The bands are r²SCAN's, corrected by a fit to HSE06's own levels at 38 k-points. Near the edges the fit misses a point that is left out of it by about 3 meV, on average.", "The bands have a gap of 1.29 eV, against a gap of 0.78 eV in r²SCAN with spin–orbit coupling.", "Within 0.3 eV of their bottom, the conduction bands have minima at Γ (one valley).", "The undoped values hang on the gap, and the coefficient above all on the assumption that electrons and holes have the same relaxation time. At 900 K they hold only for a perfect crystal, since a real one's defects can outnumber so few carriers. At 300 and 600 K the gap is too wide for the sums to give them.", "A null Seebeck coefficient at one doping is where the Fermi level would lie over 0.5 eV beyond the gap, which wasn't calculated."]}, "run_times": {"this_property": ["r²SCAN single point, 2 runs (8 atoms): 11 s (48 k-points) and 19 s (200 k-points) on 4 vCPUs.", "r²SCAN single point with band energies, 2 runs (8 atoms, 120 k-points): 8 s (bands at 5 k-points) and 81 s (bands at 194 k-points) on 4 vCPUs.", "r²SCAN+SOC single point with band energies, 8 runs (8 atoms, 96 k-points): from 14 s (bands at 16 k-points) to 67 s (bands at 40 k-points) on 16 vCPUs, summing to 4.8 min.", "Gaussian-process model of a hybrid's correction to the bands, 3 runs: 2 s each on 4 vCPUs (Intel Xeon), summing to 6 s.", "HSE06+SOC single point with band energies, 2 runs (8 atoms, 16 k-points, light settings): 2.8 min (bands at 13 k-points) and 2.8 min (bands at 18 k-points) on 16 vCPUs (AMD EPYC).", "BoltzTraP2, band interpolation and Boltzmann transport (8 atoms, 8 bands, 356 irreducible k-points): 19 s on 4 vCPUs (Intel Xeon).", "BoltzTraP2, band interpolation and search for valleys (8 atoms, 8 bands, 356 irreducible k-points): 19 s on 4 vCPUs (Intel Xeon).", "Together these used 2.9 vCPU-hours."]}}